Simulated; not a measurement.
{"formula": "La2PdAu3In4", "space_group": "P-4m2", "property": "orbital make-up of the electronic states", "method": {"name": "r²SCAN, with Löwdin's projections of the states", "program": "our DFT code", "known_error": "In our tests on 61 crystals, our DFT code and VASP agreed within 0.05 eV on a centre and 1 point on a share nine times in ten, but another choice of orbitals often changes a share by 10 to 60% of itself, and typically moves a centre by 0.1 eV, or by 0.3 for an early metal's d and 0.7 for a metal's p."}, "notes": ["Our DFT code projects the states on free atoms' orbitals, made orthogonal by Löwdin's method, and our own script averages over energy, so counts and shares are approximate.", "A shell's centre is the mean energy of the middle 80% of its filled states, over all its element's atoms, and its marks are the means around their 10% and 90% points. Its count includes its share of the bonds, so a formally empty shell has one too.", "Energies are from the Fermi level, and states are counted down to −12 eV, or −17 for La 5d, In 5s and In 5p. A shell may have gaps between its marks, so its centre is a mean and needn't be a level. Weight in a distant band can pull a mark far out, and the centre too.", "Densities of states are of both spins, and are converged to about 5%, except beside narrow peaks and in dips. Those at the Fermi level are averaged over about 0.1 eV, so beside a steep edge they take in its tail.", "The rest of the states lies in shells that aren't named, such as most elements' outer s, or in no orbital, as between the atoms. Most metals' empty p shells aren't projected on, so their neighbours' counts and shares take in part of that weight.", "The d shell of La is wide enough to take in part of the neighbours' states, so its weight in the filled states and at the Fermi level can be too high.", "The f shell of La is empty in the free atom, so its count is mixed in from other states, and its weight in the filled states and at the Fermi level depends much on the projection.", "These states are calculated without spin–orbit coupling, which would split Au 5d and In 5p."], "values": {"filled_shells": {"La 5d": {"electrons_per_atom": 2.0, "centre_eV": -2.12, "lower_mark_eV": -6.2, "upper_mark_eV": -0.2}, "La 4f": {"electrons_per_atom": 0.1, "centre_eV": -1.56, "lower_mark_eV": -4.9, "upper_mark_eV": -0.2}, "Pd 4d": {"electrons_per_atom": 9.4, "centre_eV": -2.83, "lower_mark_eV": -4.0, "upper_mark_eV": -1.8}, "Au 5d": {"electrons_per_atom": 9.6, "centre_eV": -4.96, "lower_mark_eV": -5.8, "upper_mark_eV": -3.9}, "In 5s": {"electrons_per_atom": 1.2, "centre_eV": -5.82, "lower_mark_eV": -8.3, "upper_mark_eV": -1.6}, "In 5p": {"electrons_per_atom": 2.3, "centre_eV": -2.74, "lower_mark_eV": -6.3, "upper_mark_eV": -0.4}}, "states_at_the_fermi_level_per_eV_per_atom": 0.57, "mean_states_per_eV_per_atom_in_ranges_from_the_fermi_level": {"−1.5 to 0 eV": 0.55, "−0.3 to 0 eV": 0.59, "0 to 0.3 eV": 0.57, "0 to 1.5 eV": 0.49}, "shares_at_the_fermi_level_percent": {"In 5p": 38, "La 5d": 36, "Au 5d": 6, "Pd 4d": 5, "La 4f": 4, "In 5s": 3, "the rest": 7}, "states_at_the_fermi_level_per_eV_per_atom_of_its_element": {"La 5d": 1.03, "La 4f": 0.11, "Pd 4d": 0.3, "Au 5d": 0.11, "In 5s": 0.047, "In 5p": 0.55}}, "structure": {"cell": {"a": 4.603, "c": 11.262}, "sites": [["La", "2g", 0, 0.5, 0.2422], ["Pd", "1a", 0, 0, 0], ["Au", "1b", 0.5, 0.5, 0], ["Au", "2g", 0, 0.5, 0.6393], ["In", "1c", 0.5, 0.5, 0.5], ["In", "1d", 0, 0, 0.5], ["In", "2g", 0, 0.5, 0.876]], "relaxed_in": "r²SCAN", "starting_structure": "a calculated one from the Alexandria database"}, "ground_state": {"method": "r²SCAN", "program": "our DFT code", "energy_above_hull_meV_per_atom": 35, "magnetic_order": "none"}, "notes_on_the_results": {"notes": ["Within 1.5 eV of the Fermi level the density of states, per eV and atom and averaged over about 0.1 eV, is highest (1.52) at the upper end of that range. Within 1.5 eV of the Fermi level it is lowest (0.38) at +0.60 eV."]}, "run_times": {"this_property": ["Our DFT code, r²SCAN single point with density of states (10 atoms, 256 k-points, 1,176-point k-mesh for the density of states): 46 s on 16 vCPUs (AMD EPYC)."]}}